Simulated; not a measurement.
{"formula": "Y3Pd2Cu", "space_group": "P2_1/m", "property": "electric field gradients and quadrupole couplings", "method": {"name": "r²SCAN", "program": "our DFT code", "known_error": "In our tests on 74 crystals, 83 quadrupole couplings of various elements lay typically 10% from the measured ones, and within 25% four times in five, though small ones can be far off."}, "notes": ["The gradients are for atoms at rest. Vzz is the tensor's principal value of largest size. A coupling is the size of eQVzz/h, for the isotope's tabulated quadrupole moment Q (Stone, IAEA, INDC(NDS)-0833, 2021). A site's number counts its element's sites in the structure's order."], "caution": "Some of these results are doubtful; see the notes after them.", "values": {"sites": {"Y1": {"Vzz_1e21_V_per_m2": 4.59, "asymmetry": 0.67}, "Y2": {"Vzz_1e21_V_per_m2": 2.29, "asymmetry": 0.05}, "Y3": {"Vzz_1e21_V_per_m2": 3.65, "asymmetry": 0.61}, "Pd1": {"Vzz_1e21_V_per_m2": -9.57, "asymmetry": 0.38, "isotope": "105Pd", "quadrupole_coupling_size_MHz": 153, "highest_NQR_line_MHz": 44.6}, "Pd2": {"Vzz_1e21_V_per_m2": -5.97, "asymmetry": 0.57, "isotope": "105Pd", "quadrupole_coupling_size_MHz": 95.2, "highest_NQR_line_MHz": 27.1}, "Cu": {"Vzz_1e21_V_per_m2": -4.29, "asymmetry": 0.47, "Vzz_axis": "along b", "isotope": "63Cu", "quadrupole_coupling_size_MHz": 22.8, "highest_NQR_line_MHz": 11.8}}}, "structure": {"cell": {"a": 5.517, "b": 4.543, "c": 10.665, "beta": 97.1}, "sites": [["Y", "2e", 0.094, 0.25, 0.2894], ["Y", "2e", 0.2442, 0.25, 0.9552], ["Y", "2e", 0.3831, 0.25, 0.6223], ["Pd", "2e", 0.5674, 0.25, 0.1901], ["Pd", "2e", 0.8539, 0.25, 0.5289], ["Cu", "2e", 0.7148, 0.25, 0.8573]], "relaxed_in": "r²SCAN", "starting_structure": "a guess, made by putting other elements into another crystal's structure, and relaxing or resizing it with learned potentials"}, "ground_state": {"method": "r²SCAN", "program": "our DFT code", "energy_above_hull_meV_per_atom": 2, "magnetic_order": "none"}, "notes_on_the_results": {"notes": ["By Löwdin's projections, Cu's d orbitals hold 9.71 electrons, and dxy + dx²−y² − (dxz + dyz)/2 − dz² is 0.00, with z along the axis of Vzz. These counts move charge from anions to cations, so they compare only between sites with like neighbours, and to about 0.03 electron. A positive imbalance makes Vzz more positive, but uneven p orbitals, which aren't counted, often outweigh it.", "The gradient at Pd1 and Pd2 is what is left of large parts that cancel. In our repeats of gradients over 0.3 × 10²¹ V/m² that passed our other checks, our DFT code's and VASP's sizes differed by over a quarter at 3 of 36 sites of Pd and 12 of 55 of Pt.", "At Y1, Y2, Y3, Pd1 and Pd2, a coarser mesh of k-points may change the gradient by up to a quarter, or by 0.04 × 10²¹ V/m² where it is small."]}, "run_times": {"this_property": ["Our DFT code, r²SCAN single point with electric field gradients, 2 runs (12 atoms): 17 s (360 k-points) and 28 s (700 k-points) on 16 vCPUs (AMD EPYC).", "Our DFT code, r²SCAN single point (12 atoms, 360 k-points): 23 s on 16 vCPUs (AMD EPYC).", "Together these used 18 vCPU-minutes."]}}